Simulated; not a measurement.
{"formula": "BaBAsO5", "space_group": "P3_121", "property": "effective masses", "method": {"name": "r²SCAN without spin–orbit coupling or phonons, as the bare bands' conductivity masses, averaged over each edge's carriers at 300 K", "program": "The DFT code and BoltzTraP2 26.3.1", "known_error": "In our tests against HSE06 with spin–orbit coupling, r²SCAN's mean masses were 8% off for the electrons of 12 semiconductors and 13% off for the holes of nine, which were mostly too light."}, "notes": ["A carrier's mass is the harmonic mean over directions.", "The distance to the next band is the least at one k-point, among the states within 0.1 eV of the edge.", "The remaining notes are on the crystal's structure and ground state.", "The gap in r²SCAN is typically 20 to 30% too narrow, by our tests."], "values": {"electron_mass_mₑ": 0.55, "electron_masses_by_direction_mₑ": {"in the ab plane": 0.51, "along c": 0.65}, "electron_density_of_states_mass_mₑ": 0.54, "effective_density_of_conduction_states_at_300_K_per_cm3": 1e+19, "conduction_bottom_at": "Γ", "distance_to_the_next_conduction_band_eV": 1.34, "hole_mass_mₑ": 2.0, "hole_masses_by_direction_mₑ": {"in the ab plane": 37, "along c": 0.69}, "hole_density_of_states_mass_mₑ": 4.6, "effective_density_of_valence_states_at_300_K_per_cm3": 2.5e+20, "valence_top_at": "Γ", "distance_to_the_next_valence_band_eV": 0.52}, "structure": {"cell": {"a": 7.32, "c": 7.122}, "sites": [["Ba", "3a", 0.3905, 0, "1/3"], ["B", "3a", 0.9037, 0, "1/3"], ["As", "3b", 0.3951, 0, "5/6"], ["O", "3b", 0.9715, 0, "5/6"], ["O", "6c", 0.1438, 0.3225, 0.023], ["O", "6c", 0.1508, 0.5845, 0.3151]], "relaxed_in": "r²SCAN", "starting_structure": "a measured one from the Crystallography Open Database"}, "ground_state": {"method": "r²SCAN", "program": "dft", "energy_above_hull_meV_per_atom": 0, "magnetic_order": "none"}, "notes_on_the_results": {"notes": ["The remaining notes are on the crystal's structure and ground state.", "The crystal's relaxation began in space group P3_1 with 24 atoms in the primitive cell, and ended within 0.03 Å of the higher symmetry of space group P3_121."]}, "run_times": {"this_property": ["r²SCAN single point with band energies, 5 runs (24 atoms, 4×4×4 k-mesh): from 21 s (bands at 36 k-points) to 2.0 min (bands at 320 k-points) on 16 vCPUs, summing to 5.2 min.", "BoltzTraP2, band interpolation and Boltzmann transport (24 atoms, 2 bands, 510 irreducible k-points): 3 s on 4 vCPUs (AMD EPYC).", "Together these used 84 vCPU-minutes."]}}